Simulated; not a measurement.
{"formula": "Sc8ZrN6", "space_group": "R-3", "property": "optical response and colour of a metal", "method": {"name": "r²SCAN", "program": "dft", "known_error": "In our tests on 21 metals, its reflectance near 633 nm missed the measured one by 4 percentage points in the median, but by 19 to 28 in copper, TiN and AuAl₂, and in an earlier test by 38 in VN."}, "notes": ["The spectrum is that of independent particles, without local fields or spin–orbit coupling. The free electrons' damping isn't calculated, but taken as 0.1 eV. The transitions between bands are smeared by 0.1 eV, and their lifetimes, which would smooth peaks and dips, are left out.", "A reflectance is a flat surface's at normal incidence, and the colour is that of its mirror reflection in daylight. They and ε are means over polarisations. The film is free-standing and has that mean ε, and the sunlight is AM1.5G. The sphere is far smaller than the wavelength, and a value for a range is a mean over photon energy.", "The lowest plasmon is taken as the first energy at which ε₁ rises through zero with an ε₂ under 2, or under 5 if that zero is sharp. The strongest peak of energy loss can lie far higher. Over 8 eV ε₁ often grazes zero, so the plasmon can be many eV wide, and another zero could have counted. Its energy hasn't been tested against measurement."], "structure": {"cell": {"a": 5.575, "c": 23.778}, "sites": [["Sc", "6c", 0, 0, 0.3334], ["Sc", "18f", 0.0003, 0.3359, 0.8953], ["Zr", "3a", 0, 0, 0], ["N", "18f", 0.0001, 0.3338, 0.0566]], "relaxed_in": "r²SCAN", "starting_structure": "a calculated one from the Alexandria database"}, "values": {"unscreened_plasma_energy_of_free_electrons_eV": 3.22, "least_unscreened_plasma_energy_over_polarisations_eV": 1.51, "polarisation_of_plasmon_and_onset": "across c", "lowest_plasmon_eV": 13.03, "interband_onset_eV": null, "reflectance_percent": {"450 nm": 35, "550 nm": 44, "633 nm": 51, "650 nm": 52}, "permittivity_at_633_nm": {"ε1": -3.2, "ε2": 12}, "interband_ε2": {"0.5 eV": 25, "0.75 eV": 21, "1 eV": 18, "1.25 eV": 24, "1.5 eV": 16, "2 eV": 12, "3 eV": 3.8, "5 eV": 7.0}, "plasmonic_quality_−ε1/ε2_at_633_nm": 0.26, "colour_CIELAB": {"L*": 73, "a*": 2, "b*": 12, "C*": 12}, "sunlight_absorbed_by_an_opaque_piece_percent": 49, "daylight_through_a_10_nm_film_percent": 44, "width_of_hyperbolic_range_eV": 0.13, "absorption_of_a_small_sphere_in_water_um2_per_um3": {"400 to 700 nm": 33, "700 to 1350 nm": 7.8}, "mean_interband_ε2_from_800_to_2500_nm": 20}, "ground_state": {"method": "r²SCAN", "program": "dft", "energy_above_hull_meV_per_atom": 30, "magnetic_order": "none"}, "notes_on_the_results": {"notes": ["The free electrons' plasma energy is 3.22 eV (3.8 across c and 1.5 along c). The plasmon is given for light polarised across c, where the crystal conducts best. That polarisation's ε₁ first rises through zero at 2.48 eV, but with an ε₂ of 5.2 that is too damped to count as a plasmon. The lowest zero that is sharp, or has little loss, is the plasmon at 13.03 eV. By axis, the lowest plasmons are: none under 8 eV (a zero at 2.48 eV is too damped) across c and 3.18 eV (a zero at 0.31 eV is too damped) along c.", "Up to 8 eV, the mean ε₂ of the transitions between bands has local peaks of 24 at 1.3 eV and 7.2 at 5.1 eV. For light polarised across c, the ε₂ of the transitions between bands is already over 1 at 0.3 eV, the lowest energy that is looked at, so no onset is given. A clear window, in which it stays under 1 just above the plasmon, is looked for only where the plasmon lies under 5 eV.", "At 633 nm, by axis, ε is −2.9 + 7.0i across c and −3.8 + 23i along c. Depending on the polarisation, it reflects 47% across c and 59% along c, a contrast of 12 points.", "Between 0.5 and 5 eV, a small sphere of it in water absorbs with its most prominent peak at 2.99 eV, where its cross-section for each volume is 47 μm² per μm³ and ε is −2.1 + 3.8i for the polarisation that absorbs most. The sphere's plasmon needs ε₁ near −3.5 and a small ε₂.", "From 0.38 eV to 0.51 eV the crystal is hyperbolic: ε₁ is negative for one polarisation and positive for another, and in both larger in size than ε₂. The loss matters least at 0.40 eV, where ε is −73 + 64i across c and 14 + 11i along c. Its lower end is set by the positive ε₁, and just beyond it ε is 10 + 11i along c. Its upper end is set by the negative ε₁, and just beyond it ε is −41 + 41i across c."]}, "run_times": {"this_property": ["r²SCAN single point with independent-particle optics (15 atoms, 320 k-points, 111 empty bands): 14 min on 16 vCPUs (AMD EPYC)."]}}